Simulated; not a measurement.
{"formula": "Cs2NaAlF6", "space_group": "R-3m", "property": "electronic permittivity and Born charges", "method": {"name": "HSE06 perturbation theory, with the ions held, on the structure from r²SCAN", "program": "dft", "known_error": "In our tests of HSE06 on 19 crystals without moments, the electronic permittivity was typically 2% from the measured one, and at worst 35% too low."}, "notes": ["The indices and the reflectance, at normal incidence, hold well below the gap and above the vibrations, and the polarisability is by Clausius and Mossotti's relation. A single permittivity is a mean over directions, and the single index and the reflectance follow from the mean electronic permittivity. The principal indices are listed lowest first, and the birefringence is their spread.", "Tensors have x along a and y in the plane of a and b, and a Born tensor is that of the atom at its site's listed position, with a row for each direction of the field. An element's sites are numbered in the structure's order.", "The structure's stability wasn't tested in HSE06.", "The remaining notes are on the crystal's structure and ground state.", "The gap of a halide in r²SCAN is typically 25 to 35% too narrow, by our tests."], "caution": "The crystal's structure or ground state is in some doubt; see the notes after the results.", "structure": {"cell": {"a": 6.168, "c": 29.746}, "sites": [["Cs", "6c", 0, 0, 0.128], ["Cs", "6c", 0, 0, 0.2808], ["Na", "6c", 0, 0, 0.402], ["Al", "3a", 0, 0, 0], ["Al", "3b", 0, 0, 0.5], ["F", "18h", 0.1368, 0.8632, 0.4635], ["F", "18h", 0.1411, 0.8589, 0.035]], "relaxed_in": "r²SCAN", "starting_structure": "a measured one from the Crystallography Open Database"}, "values": {"electronic_permittivity": 2.13, "refractive_index": 1.46, "principal_refractive_indices": [1.454, 1.461, 1.461], "birefringence": 0.007, "reflectance_below_the_gap": 0.035, "electronic_polarisability_Å3_per_formula_unit": 10.6, "electronic_permittivity_tensor": [[2.13, 0, 0], [0, 2.13, 0], [0, 0, 2.11]], "born_charges_e": [{"site": "Cs1", "mean": 1.35, "tensor": [[1.36, 0, 0], [0, 1.36, 0], [0, 0, 1.32]]}, {"site": "Cs2", "mean": 1.35, "tensor": [[1.38, 0, 0], [0, 1.38, 0], [0, 0, 1.29]]}, {"site": "Na", "mean": 1.12, "tensor": [[1.11, 0, 0], [0, 1.11, 0], [0, 0, 1.14]]}, {"site": "Al1", "mean": 2.81, "tensor": [[2.77, 0, 0], [0, 2.77, 0], [0, 0, 2.91]]}, {"site": "Al2", "mean": 2.84, "tensor": [[2.92, 0, 0], [0, 2.92, 0], [0, 0, 2.69]]}, {"site": "F1", "mean": -1.11, "tensor": [[-1.17, 0.06, 0.16], [0.06, -1.1, -0.09], [0.14, -0.08, -1.08]]}, {"site": "F2", "mean": -1.1, "tensor": [[-1.13, 0.06, -0.11], [0.06, -1.06, 0.06], [-0.12, 0.07, -1.1]]}]}, "ground_state": {"method": "r²SCAN", "program": "dft", "energy_above_hull_meV_per_atom": 0, "magnetic_order": "none"}, "notes_on_the_results": {"notes": ["The remaining notes are on the crystal's structure and ground state.", "Learned potentials relaxed some other structures of this formula and put them higher, and DFT didn't calculate them, so one may still be lower."]}, "run_times": {"this_property": ["HSE06 single point (20 atoms, 16 k-points): 17 s on 16 vCPUs (AMD EPYC).", "HSE06 DFPT permittivity and Born charges with their ground state (20 atoms, 16 k-points, further k-points of its own for the field's response): 53 s on 16 vCPUs (AMD EPYC).", "Together these used 19 vCPU-minutes."]}}